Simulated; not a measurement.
{"material": "amorphous Hf₄₉Al₂₉Zr₂₂ oxynitride with 45% N", "family": "amorphous high-κ oxides", "design": {"base": "Hf", "second": "Zr", "second_percent": 22, "third": "Al", "third_percent": 29, "fourth": null, "fourth_percent": 0, "nitrogen": 45}, "nominal_atomic_percent": {"Al": 11.53, "Hf": 19.49, "N": 27.1, "O": 33.12, "Zr": 8.75}, "method": "One cell of this glass, which learned potentials quenched from the melt and DFT then relaxed. One cell's values scatter about the glass's. Springs kept the hot anions from pairing. So fast a quench leaves more disorder than a real glass has, and the composition may really crystallise or unmix. VASP then calculated the cells in r²SCAN+rVV10 at one k-point, without spin. A cell counts as relaxed if no force is over 0.15 eV/Å. A learned potential proposes how the ions follow a strain or a field, and directions in which it slides are pinned. That can leave one cell's modulus a fifth too high. The moduli are Voigt's averages, an upper bound. Neighbours are counted within 1.32 times the cation's usual distance to its three nearest anions, and their means are over the cations. The mean bond length averages each kind of bond's median. The formation energy is from the elements' crystals and molecules, whose runs had their own cutoff and k-meshes, with no correction. The electrons' responses are plain r²SCAN's. The spectrum is of independent electrons on a finer mesh, with the empty bands raised by HSE06's shift. Tauc's line is fitted where α is 30,000 to 200,000 per cm, and no gap is given where it ends well below the cells' lowest transitions. The index is at 633 nm, from ε∞ in a finite field, with that spectrum's dispersion.", "check_against_measurements": {"summary": "Against measurements on dense films and bulk glasses of oxides and oxynitrides, this method's mean error, and its root-mean-square error in a change, were: density 1% low and 5% (45 cases); Young's modulus 18% low and 21% (29 cases); index 1% high and 3% (34 cases); dielectric constant κ 3% low and 37% (76 cases); Tauc gap 13% low and 23% (31 cases, and 1 with no value). Over amorphous materials of all sorts, they were 1% high and 2% for 50 bond lengths, and 1% high and 13% for 53 coordination numbers. No formation energy or thermal conductivity was compared.", "properties": {"density": {"bar": "met", "least_change_taken_as_resolved": "12%"}, "Young's modulus": {"bar": "missed, with an error in a change of 21% (23% among films), against a bar of 11% and 64% for predicting no change", "least_change_taken_as_resolved": "26%"}, "refractive index": {"bar": "missed, with an error in a change of 4.1% among films, against a bar of 3.5% and 19% for predicting no change", "least_change_taken_as_resolved": "7%"}, "dielectric constant κ": {"bar": "missed, with an error in a change of 37% (45% among films), against a bar of 15% and 90% for predicting no change", "least_change_taken_as_resolved": "57%"}, "Tauc gap": {"bar": "missed, with an error in a change of 23%, against a bar of 9% and 39% for predicting no change", "least_change_taken_as_resolved": "26%"}, "mean bond length": {"bar": "missed, with an error in a change of 2.7% among films, against a bar of 2% and 22% for predicting no change", "least_change_taken_as_resolved": "4%"}, "mean coordination number": {"bar": "missed, with an error in a change of 13% (15% among films), against a bar of 10% and 69% for predicting no change", "least_change_taken_as_resolved": "17%"}}}, "atoms_in_the_cell": {"Al": 12, "Hf": 20, "N": 28, "O": 34, "Zr": 9}, "density_g_per_cm3": 7.369, "youngs_modulus_gpa": 149.064, "mean_coordination": 5.415, "mean_bond_length_angstrom": 2.072, "formation_energy_ev_per_atom": -2.614, "static_dielectric_constant": 24.371, "refractive_index": 2.356, "tauc_gap_ev": 3.346, "bulk_modulus_gpa": 132.468, "shear_modulus_gpa": 56.788, "electronic_dielectric_constant": 5.234, "hse06_gap_between_levels_at_gamma_ev": 3.541, "failures": [], "structure_from_the_learned_potential": {"cubic_cell_side_angstrom": 10.852, "positions_angstrom": {"Al": [[8.531, 7.992, 2.997], [1.087, 2.344, 8.297], [3.487, 7.941, 2.708], [3.702, 2.759, 0.983], [5.635, 9.223, 9.486], [10.541, 8.156, 7.502], [4.877, 1.122, 5.528], [3.135, 5.048, 2.616], [0.126, 5.633, 3.32], [2.473, 5.852, 0.243], [7.64, 0.143, 8.614], [1.078, 5.279, 8.205]], "Hf": [[3.701, 10.791, 0.647], [5.69, 7.295, 1.17], [9.712, 0.45, 3.273], [6.659, 4.222, 7.219], [8.855, 3.194, 9.444], [6.056, 10.111, 3.628], [6.646, 1.047, 0.636], [4.465, 6.343, 8.112], [2.39, 6.371, 5.396], [7.771, 6.966, 8.741], [5.773, 7.203, 4.974], [5.223, 3.568, 4.111], [4.163, 9.424, 6.456], [7.927, 1.626, 6.05], [10.506, 3.464, 5.634], [10.496, 6.135, 0.482], [0.585, 10.813, 5.949], [0.753, 8.751, 2.207], [0.174, 0.1, 9.862], [3.009, 3.314, 6.192]], "N": [[8.154, 1.03, 1.941], [9.181, 7.144, 10.255], [0.789, 10.493, 3.698], [3.437, 4.915, 4.458], [5.276, 8.098, 3.136], [4.181, 10.465, 4.584], [6.21, 9.024, 5.654], [10.175, 7.175, 2.479], [5.102, 4.289, 8.719], [5.248, 0.323, 1.958], [1.324, 7.61, 0.466], [9.822, 4.086, 0.447], [9.724, 1.461, 5.092], [1.318, 4.999, 2.058], [0.077, 3.783, 7.689], [3.99, 7.314, 6.178], [8.408, 3.816, 6.008], [8.408, 9.695, 3.784], [7.854, 4.833, 9.004], [5.164, 2.911, 6.299], [7.433, 9.017, 9.198], [2.511, 1.491, 1.552], [7.51, 2.144, 8.097], [10.396, 9.195, 6.071], [2.879, 2.34, 7.991], [3.745, 6.469, 1.568], [7.354, 2.91, 0.103], [7.893, 7.052, 4.455]], "O": [[3.145, 6.598, 9.589], [6.472, 1.147, 4.696], [0.004, 9.073, 9.043], [10.503, 9.954, 0.945], [6.664, 5.61, 1.304], [2.041, 7.547, 3.692], [0.977, 5.352, 9.969], [6.037, 0.194, 9.575], [10.552, 2.116, 2.217], [8.99, 7.353, 7.24], [4.602, 1.855, 10.634], [2.248, 9.939, 6.601], [4.4, 3.741, 2.25], [4.943, 0.386, 7.162], [2.814, 4.02, 0.202], [0.321, 0.771, 7.903], [0.543, 2.111, 10.018], [4.352, 8.638, 8.428], [1.028, 7.037, 7.757], [8.95, 0.297, 9.88], [6.081, 5.08, 5.151], [2.17, 10.266, 10.086], [9.721, 4.332, 3.494], [3.726, 2.125, 4.451], [5.875, 6.753, 9.857], [2.639, 5.138, 7.19], [6.368, 6.35, 7.254], [4.804, 9.018, 0.176], [8.113, 10.666, 6.946], [7.563, 8.384, 1.492], [7.08, 3.624, 3.219], [0.514, 5.393, 5.07], [2.813, 9.53, 2.089], [1.373, 2.333, 5.499]], "Zr": [[2.659, 0.512, 3.429], [8.342, 8.895, 5.732], [8.025, 5.019, 4.398], [6.3, 4.623, 10.405], [4.802, 2.055, 8.465], [8.645, 3.064, 1.878], [1.962, 8.291, 9.522], [0.849, 3.189, 0.967], [8.764, 9.006, 10.814]]}}, "structure_relaxed_by_dft": {"cubic_cell_side_angstrom": 10.839, "positions_angstrom": {"Al": [[8.517, 7.981, 2.98], [1.07, 2.342, 8.288], [3.497, 7.937, 2.691], [3.699, 2.759, 0.962], [5.632, 9.211, 9.467], [10.517, 8.161, 7.502], [4.867, 1.117, 5.51], [3.13, 5.044, 2.612], [0.124, 5.643, 3.325], [2.461, 5.854, 0.246], [7.633, 0.152, 8.598], [1.06, 5.276, 8.201]], "Hf": [[3.702, 10.766, 0.624], [5.691, 7.292, 1.152], [9.715, 0.447, 3.272], [6.659, 4.23, 7.205], [8.915, 3.198, 9.398], [6.084, 10.118, 3.579], [6.68, 1.024, 0.6], [4.457, 6.342, 8.115], [2.378, 6.378, 5.39], [7.761, 6.942, 8.724], [5.754, 7.19, 4.967], [5.209, 3.556, 4.098], [4.156, 9.41, 6.45], [7.917, 1.61, 6.036], [10.483, 3.472, 5.631], [10.471, 6.105, 0.492], [0.602, 10.802, 5.966], [0.766, 8.746, 2.228], [0.173, 0.108, 9.88], [3.019, 3.315, 6.202]], "N": [[8.128, 1.035, 1.978], [9.165, 7.125, 10.248], [0.815, 10.473, 3.7], [3.442, 4.921, 4.456], [5.273, 8.097, 3.134], [4.183, 10.443, 4.565], [6.198, 9.004, 5.672], [10.165, 7.173, 2.477], [5.104, 4.277, 8.694], [5.263, 0.306, 1.928], [1.326, 7.613, 0.462], [9.817, 4.075, 0.429], [9.725, 1.461, 5.094], [1.311, 5.008, 2.056], [0.026, 3.78, 7.714], [3.986, 7.29, 6.189], [8.398, 3.799, 5.991], [8.409, 9.678, 3.771], [7.85, 4.819, 8.993], [5.151, 2.901, 6.287], [7.432, 8.999, 9.208], [2.503, 1.478, 1.517], [7.515, 2.13, 8.09], [10.385, 9.189, 6.057], [2.872, 2.345, 8.002], [3.761, 6.457, 1.56], [7.369, 2.897, 0.104], [7.869, 7.045, 4.433]], "O": [[3.137, 6.587, 9.58], [6.46, 1.128, 4.683], [10.799, 9.084, 9.044], [10.484, 9.957, 0.97], [6.71, 5.62, 1.298], [2.05, 7.535, 3.679], [0.974, 5.349, 9.96], [6.006, 0.187, 9.527], [10.536, 2.109, 2.221], [8.978, 7.349, 7.229], [4.628, 1.864, 10.623], [2.232, 9.903, 6.643], [4.384, 3.724, 2.245], [4.918, 0.387, 7.14], [2.809, 4.023, 0.203], [0.302, 0.772, 7.906], [0.494, 2.124, 9.997], [4.352, 8.624, 8.418], [1.014, 7.043, 7.77], [8.905, 0.314, 9.904], [6.083, 5.069, 5.139], [2.158, 10.261, 10.067], [9.704, 4.339, 3.481], [3.709, 2.122, 4.449], [5.864, 6.73, 9.843], [2.603, 5.133, 7.179], [6.358, 6.343, 7.241], [4.802, 8.995, 0.168], [8.087, 10.642, 6.933], [7.545, 8.401, 1.487], [7.059, 3.606, 3.205], [0.509, 5.38, 5.071], [2.815, 9.518, 2.072], [1.366, 2.34, 5.538]], "Zr": [[2.674, 0.518, 3.422], [8.325, 8.876, 5.716], [8.003, 5.014, 4.372], [6.3, 4.601, 10.409], [4.805, 2.038, 8.464], [8.622, 3.051, 1.871], [1.953, 8.277, 9.496], [0.858, 3.181, 0.978], [8.773, 8.99, 10.79]]}}, "run_times": ["melt and quench on the learned potential PET-MAD-S 1.6 (with VASP's single points, to correct its pressure), 6 runs (101 to 103 atoms): 3,664 to 6,829 s each on 4 vCPUs (AMD EPYC, Intel Xeon).", "r²SCAN+rVV10 relaxation in VASP, 6 runs (101 to 103 atoms): 317 to 1,839 s each on 16 vCPUs (AMD EPYC, Intel Xeon).", "r²SCAN response to a field in VASP, 4 runs (101 to 103 atoms): 1,100 to 1,935 s each on 16 vCPUs (AMD EPYC, Intel Xeon).", "r²SCAN+rVV10 force constants in VASP, 4 runs (101 to 103 atoms): 499 to 764 s each on 16 vCPUs (AMD EPYC, Intel Xeon).", "r²SCAN+rVV10 elastic constants in VASP, 6 runs (101 to 103 atoms): 831 to 1,487 s each on 16 vCPUs (AMD EPYC, Intel Xeon).", "HSE06 levels in VASP, 4 runs (101 to 103 atoms): 164 to 308 s each on 16 vCPUs (AMD EPYC, Intel Xeon).", "r²SCAN optical spectrum in VASP, 4 runs (101 to 103 atoms): 614 to 989 s each on 16 vCPUs (AMD EPYC, Intel Xeon)."]}